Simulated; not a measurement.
{"formula": "ZrPdIn", "space_group": "P-62m", "property": "Bader charges", "method": {"name": "r²SCAN, with Bader's analysis of the density", "program": "our DFT code", "known_error": "In our tests on over 100 crystals, our DFT code's and VASP's mean charges of an element differed by 0.01 e in the median, and by about 0.3 e at most, in perchlorates, where our DFT code's match a calculation with all the electrons."}, "notes": ["Sites are numbered by element in the order of the structure's list, and are given only where an element's atoms differ by 0.05 e or more.", "A Bader charge is not an oxidation state: in a salt it's usually smaller, and in an alloy it also counts how the atoms share the space.", "Our own script averages the atoms' charges, and gives any maximum of the density on a bond between two like atoms of a non-metal or metalloid to those atoms.", "Electrons between the atoms, as in an electride, count as an atom's unless the density has a maximum there."], "caution": "The crystal's structure or ground state is in some doubt; see the notes after the results.", "structure": {"cell": {"a": 7.513, "c": 3.579}, "sites": [["Zr", "3f", 0.3988, 0, 0], ["Pd", "1a", 0, 0, 0], ["Pd", "2d", "1/3", "2/3", 0.5], ["In", "3g", 0.7312, 0, 0.5]], "relaxed_in": "r²SCAN", "starting_structure": "a calculated one from the Alexandria database"}, "values": {"mean_charges_e": {"Zr": 1.59, "Pd": -1.45, "In": -0.13}, "charges_of_unlike_sites_e": {"Pd1": -1.2, "Pd2": -1.58}, "mean_basin_volumes_Å3": {"Zr": 15.3, "Pd": 22.5, "In": 20.5}}, "ground_state": {"method": "r²SCAN", "program": "our DFT code", "energy_above_hull_meV_per_atom": 7, "magnetic_order": "none"}, "notes_on_the_results": {"notes": ["The remaining notes are on the crystal's structure and ground state.", "The crystal lies 7 meV per atom above another structure of this formula, one from our own calculations in space group P-62c."]}, "run_times": {"this_property": ["Our DFT code, r²SCAN single point with Bader charges (9 atoms, 686 k-points): 33 s on 4 vCPUs (AMD EPYC)."]}}